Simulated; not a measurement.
{"subject": "A step of wet etching: the Al–As bond of Al(OH)₂(H₂O)–AsH₂, attacked in water by H₂O₂, as an oxidant, with 3 further water molecules", "context": "The cluster is a free molecule that stands for one site of AlAs, with no lattice to hold it. A metal starts with at most four neighbours here, fewer than it has in many solids, and so may react far more easily than its film. Its levels include its uptake of water, which is taken to be fast, so they aren't like for like with a nonmetal's. It can take up only the case's own few waters, which it shares with any second metal, so it may still have too few. The etchant is met in peroxide baths. Clusters and etchants are crossed systematically, so this needn't be a workable etch, and one step's rate isn't a film's etch rate.", "cluster_smiles": "[OH][Al:1]([OH])(<-[OH2])[AsH2:2]", "etchant_smiles": "[OH:3][OH:4]", "numbered_atoms": "1 is the centre, 2 leaves it, and 3 or an atom like it attacks, and parts from 4. Protons on N, O, S and halogens are free to move, so the names are of the starting forms.", "total_charge": 0, "method": {"search": "A learned potential (OrbMol-v2), with a correction for the solvent that we fitted to DFT, searched at random for the complexes, intermediates and saddles, with protons passing directly or by way of the other molecules. It kept only paths on which the named etchant breaks the named bond, though a water may bind the centre too, and which leave the cluster's other bonds whole. So an attack by another of the molecules, on another bond or on a capping group may be faster. Most of that search ran on a quicker network that we taught to copy the potential, which then refined the lowest. A second search tried more of the waters on each metal, and other ways of sharing them and their protons, at the minima and saddles of the likelier paths, and a third did so again at those that then seemed to decide the barrier. DFT converged those that seemed clearly lower, and ωB97M-V chose among them. B3LYP-D4 binds each of a metal's ligands about 10 kJ/mol more weakly than ωB97M-V. That, and its liking for H₃O⁺, were then allowed for in choosing those forms, the paths and the side wells. All structures are closed shells, so no path by way of radicals, or of the solid's own electrons and holes, was searched.", "structures_and_vibrations": "B3LYP-D4 in PySCF, in a C-PCM continuum of water with SMD's radii (but at least 2 Å for metals), then converged the lowest candidates, followed each saddle downhill to both its ends by relaxations in short steps, and gave the vibrations, by differences of its forces. Its basis is def2-SVP on H to F, and def2-TZVP on heavier atoms without the main groups' f functions, with diffuse functions on N, chalcogens and halogens. Every structure, vibration and energy here is from DFT or beyond. ", "energies": "Final energies are single points by PySCF, in the def2-TZVPD basis with density fitting, in SMD's continuum of water at 25 °C, with SMD18's radii for Br and I and at least 2 Å for each metal. Elements past Kr have def2's scalar-relativistic core potentials, and there is no other relativity, no spin–orbit coupling and no counterpoise correction. The second continuum is C-PCM, with 1.2 times the van der Waals radii (1.32 Å for H, and at least 2.4 Å for metals) and no surface tensions. The values in a vacuum are on the same structures. There most ions with two or more negative charges don't bind their last electrons, which only the basis holds in. CCSD(T) is a composite estimate of its basis limit in a vacuum, with ωB97M-V's solvation energy added: Hartree–Fock in quadruple zeta, MP2's correlation extrapolated from triple and quadruple zeta (both by PySCF), and Psi4's DLPNO-CCSD(T) less its local MP2 in triple zeta, with its normal cut-offs, but for a tight one on pairs and looser ones on triples. The bases are jun-cc-pV(n+d)Z for H, B to F and Al to Cl, cc-pwCVnZ for the d block, and aug-cc-pwCVnZ less its highest diffuse shell for the heavier p block, with core potentials from Cu on. The d block's outer cores and the heavier p block's d shells are correlated, and other cores are frozen. On 14 small reactions of ours, the local approximation was 0.014 eV (0.6% of their mean size) from canonical CCSD(T) on average, and at most 0.04 eV (3%), and bound every complex a little too weakly.", "charges_and_bond_orders": "Charges, Wiberg's bond orders (both in intrinsic atomic orbitals) and frontier levels are ωB97M-V's in SMD. Atoms are numbered by their lines in that point's own structure, and angles are in degrees.", "free_energies": "A free energy adds to each method's energy the zero-point and thermal terms of a rigid rotor and harmonic oscillator, with Grimme's free-rotor entropy for soft modes, at 1 mol/L. Each state is the lowest arrangement that was found for it, with no symmetry number or entropy of conformers, so values are for one bond. Changes of conformer and of hydrogen bonds, the moves of protons away from an intermediate's centre or within the reactants' and products' complexes, and a metal's uptake of water are all taken to be fast.", "barriers_and_rates": "The barrier is the largest rise in free energy along the path, from the separate reactants, their complex, or any intermediate that is reached before that rise's top. B3LYP-D4, with estimated thermal terms, judges which minima off the path are so reached. But where such a minimum seemed deep enough to raise the barrier, and its way in lay within about 30 kJ/mol of that top, ωB97M-V at 25 °C settles it for all methods. Every method's barrier is along the path that is lowest by ωB97M-V, which needn't be its own lowest. Rates are Eyring's, with no tunnelling or recrossing. The continuum is that of pure water at 25 °C at every temperature, which is a rough stand-in for a hot or concentrated bath, and its own entropy is counted in the energy. Bringing molecules together costs a gas's entropy here, so a barrier from the separate reactants probably grows too fast with temperature, by roughly 15 kJ/mol in 100 K, and these rates give no reliable activation energy."}, "known_errors": "These calculations missed their check against measurements, in every method. On 31 measured rates of molecules in water, ωB97M-V's barriers are 13 kJ/mol (17%) off on average, which is over a hundredfold in rate. It orders 49 of 53 clearly different pairs of molecules' rates rightly, but its differences are about as far off as the measured ones are large. Against 19 etch rates of Si, Ge and their compounds, each taken as one site's barrier, it's 27 kJ/mol (30%) off, and orders only 16 of 21 clear pairs rightly, so it doesn't predict selectivities. Its 22 activation energies are 30 kJ/mol (51%) too low on average. No molecule tested an oxidation, fluoride's attack on Si, or any bond of Si or Ge but Si–O, and nothing tested HfO₂, ZrO₂, a low-k film or any III–V compound but AlN. For metals, ωB97M-V's barriers are 15 kJ/mol (29%) too low on average for eight exchanges on dissolved Al and Ga. Against nine etch rates of metals' oxides they are 44 (54%) too low, and order only 8 of 14 clear pairs rightly. In our oxidations by peroxides, ωB97M-V is on average 14 kJ/mol (about 12% of the barrier) above CCSD(T) at 100 highest saddles whose O–O is over 1.7 Å, by up to 49, but on average level with it at 292 shorter ones. So a barrier with a long O–O is probably too high, and its choice between two mechanisms with unlike O–O lengths is unreliable. The products' complex is the lowest oxidised form that was found, which may lie further steps beyond the last saddle. In our own tests, three new searches in place of the one, with an earlier and less thorough way of following them up, moved 102 barriers by 4 kJ/mol (6%) on average, 13 of them by over 10, and by at most 26. Converging and vibrating the structures again in a triple-zeta basis on every atom moved 21 smaller cases' barriers by 1.2 kJ/mol (1.4%) on average, and by at most 4. The forces leave out the grid's response. Adding it, on a finer grid, moved 34 structures' free energies by 0.3 kJ/mol on average (0.4% of a typical barrier), and by at most 3.", "separate_reactants": {"about": "The zero of every level is the cluster alone at 1 mol/L, and the etchant together with its waters at 1 mol/L, each in the continuum. Its metal has taken up no more water there, so the other levels include any that it then binds.", "cluster": {"centre": "Al2", "centre's_charge": 1.34, "centre's_neighbours": [{"atoms": "Al2–As5", "group": "AsH₂, which leaves", "length_ang": 2.455, "bond_order": 0.82, "charge": -0.32}, {"atoms": "Al2–O1", "group": "OH", "length_ang": 1.747, "bond_order": 0.64, "charge": -1.0, "hydrogen_bonds_accepted": 0, "angle_from_the_leaving_atom": 115}, {"atoms": "Al2–O3", "group": "OH", "length_ang": 1.746, "bond_order": 0.65, "charge": -0.99, "hydrogen_bonds_accepted": 0, "angle_from_the_leaving_atom": 116}, {"atoms": "Al2–O4", "group": "OH₂", "length_ang": 1.915, "bond_order": 0.35, "charge": -0.7, "hydrogen_bonds_accepted": 0, "angle_from_the_leaving_atom": 111}], "highest_filled_eV": -8.456, "lowest_empty_eV": 0.601}, "etchant_with_its_waters": {"molecules": "H₂O₂ + 3 H₂O", "highest_filled_eV": -10.452}}, "mechanism": "oxidation in several steps", "lowest_path_found": [{"point": "the reactants' complex", "molecules": "AlAsH₆O₃ + H₂O₂ + 3 H₂O", "free_energy_at_25_C_kJ_per_mol": {"ωB97M-V": -4.5, "PBE0-D3(BJ)": -15.3, "r²SCAN-D4": -18.7, "LC-ωPBE-D3(BJ)": -5.4, "ωB97M-V in C-PCM": -17.0}, "energy_without_thermal_terms_by_ωB97M-V_kJ_per_mol": -73.9, "centre": "Al2", "centre's_charge": 1.32, "centre's_neighbours": [{"atoms": "Al2–As5", "group": "AsH₂, which leaves", "length_ang": 2.453, "bond_order": 0.85, "charge": -0.29}, {"atoms": "Al2–O1", "group": "OH", "length_ang": 1.764, "bond_order": 0.59, "charge": -0.93, "hydrogen_bonds_accepted": 1, "angle_from_the_leaving_atom": 115}, {"atoms": "Al2–O3", "group": "OH", "length_ang": 1.764, "bond_order": 0.59, "charge": -0.94, "hydrogen_bonds_accepted": 1, "angle_from_the_leaving_atom": 118}, {"atoms": "Al2–O4", "group": "OH₂", "length_ang": 1.858, "bond_order": 0.42, "charge": -0.76, "hydrogen_bonds_accepted": 0, "angle_from_the_leaving_atom": 107}]}, {"point": "saddle 1", "what": "Between the two ends of its descents, Al2–O7 forms.", "unstable_mode_per_cm": "58i", "that_mode_mostly_changes": ["Al2–O7"], "free_energy_at_25_C_kJ_per_mol": {"ωB97M-V": 10.2, "PBE0-D3(BJ)": 6.0, "r²SCAN-D4": 2.4, "LC-ωPBE-D3(BJ)": 8.8, "ωB97M-V in C-PCM": 5.6}, "energy_without_thermal_terms_by_ωB97M-V_kJ_per_mol": -51.9, "centre": "Al2", "centre's_charge": 1.29, "centre's_neighbours": [{"atoms": "Al2–As5", "group": "AsH₂, which leaves", "length_ang": 2.459, "bond_order": 0.81, "charge": -0.31}, {"atoms": "Al2–O1", "group": "OH", "length_ang": 1.783, "bond_order": 0.54, "charge": -0.9, "hydrogen_bonds_accepted": 2, "angle_from_the_leaving_atom": 110}, {"atoms": "Al2–O3", "group": "OH", "length_ang": 1.748, "bond_order": 0.66, "charge": -0.98, "hydrogen_bonds_accepted": 0, "angle_from_the_leaving_atom": 123}, {"atoms": "Al2–O4", "group": "OH₂", "length_ang": 1.894, "bond_order": 0.39, "charge": -0.73, "hydrogen_bonds_accepted": 0, "angle_from_the_leaving_atom": 105}, {"atoms": "Al2–O7", "group": "OH(O)", "length_ang": 2.735, "bond_order": 0.12, "charge": -0.41, "hydrogen_bonds_accepted": 0, "angle_from_the_leaving_atom": 82}], "other_imaginary_modes_counted_as_real_per_cm": ["12i"]}, {"point": "intermediate 1", "what": "an intermediate with the bond whole, and a new group other than water on the metal", "molecules": "AlAsH₈O₅ + 3 H₂O", "free_energy_at_25_C_kJ_per_mol": {"ωB97M-V": 4.1, "PBE0-D3(BJ)": 3.2, "r²SCAN-D4": -6.3, "LC-ωPBE-D3(BJ)": 3.7, "ωB97M-V in C-PCM": -3.1}, "energy_without_thermal_terms_by_ωB97M-V_kJ_per_mol": -61.7, "centre": "Al2", "centre's_charge": 1.26, "centre's_neighbours": [{"atoms": "Al2–As5", "group": "AsH₂, which leaves", "length_ang": 2.482, "bond_order": 0.78, "charge": -0.34}, {"atoms": "Al2–O1", "group": "OH", "length_ang": 1.762, "bond_order": 0.64, "charge": -0.98, "hydrogen_bonds_accepted": 0, "angle_from_the_leaving_atom": 124}, {"atoms": "Al2–O3", "group": "OH", "length_ang": 1.797, "bond_order": 0.52, "charge": -0.92, "hydrogen_bonds_accepted": 2, "angle_from_the_leaving_atom": 116}, {"atoms": "Al2–O4", "group": "OH₂", "length_ang": 1.968, "bond_order": 0.33, "charge": -0.72, "hydrogen_bonds_accepted": 0, "angle_from_the_leaving_atom": 94}, {"atoms": "Al2–O6", "group": "OH(O)", "length_ang": 2.126, "bond_order": 0.28, "charge": -0.38, "hydrogen_bonds_accepted": 0, "angle_from_the_leaving_atom": 89}]}, {"point": "saddle 2", "what": "Between the two ends of its descents, H17 moves from O6 to O8 and H19 moves from O8 to O9.", "unstable_mode_per_cm": "347i", "that_mode_mostly_changes": ["O6–H17", "O8–H17"], "free_energy_at_25_C_kJ_per_mol": {"ωB97M-V": 23.4, "PBE0-D3(BJ)": 9.2, "r²SCAN-D4": 3.2, "LC-ωPBE-D3(BJ)": 19.4, "ωB97M-V in C-PCM": 21.0}, "energy_without_thermal_terms_by_ωB97M-V_kJ_per_mol": -34.2, "centre": "Al2", "centre's_charge": 1.3, "centre's_neighbours": [{"atoms": "Al2–As5", "group": "AsH₂, which leaves", "length_ang": 2.459, "bond_order": 0.81, "charge": -0.29}, {"atoms": "Al2–O1", "group": "OH", "length_ang": 1.777, "bond_order": 0.56, "charge": -0.91, "hydrogen_bonds_accepted": 2, "angle_from_the_leaving_atom": 112}, {"atoms": "Al2–O3", "group": "OH", "length_ang": 1.745, "bond_order": 0.66, "charge": -0.98, "hydrogen_bonds_accepted": 0, "angle_from_the_leaving_atom": 120}, {"atoms": "Al2–O6", "group": "O(O)", "length_ang": 1.859, "bond_order": 0.44, "charge": -0.49, "hydrogen_bonds_accepted": 1, "angle_from_the_leaving_atom": 101}], "other_changing_bonds": [{"atoms": "O6–H17", "length_ang": 1.248, "bond_order": 0.37}, {"atoms": "O8–H17", "length_ang": 1.169, "bond_order": 0.46}, {"atoms": "O8–H19", "length_ang": 1.035, "bond_order": 0.64}, {"atoms": "O9–H19", "length_ang": 1.523, "bond_order": 0.2}]}, {"point": "intermediate 2", "what": "an intermediate with the bond whole, and a new group other than water on the metal", "molecules": "AlAsH₆O₄ + 4 H₂O", "free_energy_at_25_C_kJ_per_mol": {"ωB97M-V": -3.1, "PBE0-D3(BJ)": -11.8, "r²SCAN-D4": -17.1, "LC-ωPBE-D3(BJ)": -2.9, "ωB97M-V in C-PCM": -15.2}, "energy_without_thermal_terms_by_ωB97M-V_kJ_per_mol": -59.3, "centre": "Al2", "centre's_charge": 1.3, "centre's_neighbours": [{"atoms": "Al2–As5", "group": "AsH₂, which leaves", "length_ang": 2.447, "bond_order": 0.86, "charge": -0.28}, {"atoms": "Al2–O1", "group": "OH", "length_ang": 1.754, "bond_order": 0.62, "charge": -0.93, "hydrogen_bonds_accepted": 1, "angle_from_the_leaving_atom": 118}, {"atoms": "Al2–O3", "group": "OH₂", "length_ang": 1.832, "bond_order": 0.45, "charge": -0.76, "hydrogen_bonds_accepted": 0, "angle_from_the_leaving_atom": 109}, {"atoms": "Al2–O6", "group": "O(O)", "length_ang": 1.807, "bond_order": 0.5, "charge": -0.58, "hydrogen_bonds_accepted": 1, "angle_from_the_leaving_atom": 108}], "imaginary_modes_counted_as_real_per_cm": ["8i"]}, {"point": "saddle 3", "what": "Between the two ends of its descents, As5–O6 forms, Al2–As5 breaks, O6–O7 breaks and H24 moves from O3 to O7.", "unstable_mode_per_cm": "476i", "that_mode_mostly_changes": ["O6–O7", "As5–O6"], "free_energy_at_25_C_kJ_per_mol": {"ωB97M-V": 51.7, "PBE0-D3(BJ)": 34.2, "r²SCAN-D4": -5.0, "LC-ωPBE-D3(BJ)": 69.9, "ωB97M-V in C-PCM": 44.9}, "energy_without_thermal_terms_by_ωB97M-V_kJ_per_mol": -14.8, "centre": "Al2", "centre's_charge": 1.33, "centre's_neighbours": [{"atoms": "Al2–As5", "group": "AsH₂, which leaves", "length_ang": 2.61, "bond_order": 0.58, "charge": -0.31}, {"atoms": "Al2–O1", "group": "OH₂", "length_ang": 1.872, "bond_order": 0.41, "charge": -0.74, "hydrogen_bonds_accepted": 0, "angle_from_the_leaving_atom": 93}, {"atoms": "Al2–O3", "group": "OH₂", "length_ang": 1.938, "bond_order": 0.36, "charge": -0.74, "hydrogen_bonds_accepted": 0, "angle_from_the_leaving_atom": 167}, {"atoms": "Al2–O4", "group": "OH", "length_ang": 1.758, "bond_order": 0.63, "charge": -0.99, "hydrogen_bonds_accepted": 0, "angle_from_the_leaving_atom": 96}, {"atoms": "Al2–O6", "group": "O(O)", "length_ang": 1.803, "bond_order": 0.52, "charge": -0.58, "hydrogen_bonds_accepted": 1, "angle_from_the_leaving_atom": 77}], "other_changing_bonds": [{"atoms": "As5–O6", "length_ang": 2.806, "bond_order": 0.17}, {"atoms": "O6–O7", "length_ang": 1.686, "bond_order": 0.81}, {"atoms": "O7–H24", "length_ang": 1.647, "bond_order": 0.12}]}, {"point": "the products' complex", "molecules": "AlAsH₆O₄ + 4 H₂O", "free_energy_at_25_C_kJ_per_mol": {"ωB97M-V": -396.7, "PBE0-D3(BJ)": -385.8, "r²SCAN-D4": -396.7, "LC-ωPBE-D3(BJ)": -390.4, "ωB97M-V in C-PCM": -389.0}, "energy_without_thermal_terms_by_ωB97M-V_kJ_per_mol": -458.3, "centre": "Al2", "centre's_charge": 1.53, "centre's_neighbours": [{"atoms": "Al2–As5", "group": "AsH₂(O), which leaves", "length_ang": 3.355, "bond_order": 0.04, "charge": 0.62}, {"atoms": "Al2–O1", "group": "OH", "length_ang": 1.755, "bond_order": 0.6, "charge": -0.94, "hydrogen_bonds_accepted": 1}, {"atoms": "Al2–O3", "group": "OH", "length_ang": 1.744, "bond_order": 0.66, "charge": -0.99, "hydrogen_bonds_accepted": 0}, {"atoms": "Al2–O4", "group": "OH", "length_ang": 1.759, "bond_order": 0.59, "charge": -0.95, "hydrogen_bonds_accepted": 1}, {"atoms": "Al2–O7", "group": "OH(As)", "length_ang": 1.829, "bond_order": 0.43, "charge": -0.8, "hydrogen_bonds_accepted": 0}]}], "barrier": {"at_25_C_kJ_per_mol": {"ωB97M-V": 56.3, "PBE0-D3(BJ)": 49.5, "r²SCAN-D4": 21.9, "LC-ωPBE-D3(BJ)": 75.3, "ωB97M-V in C-PCM": 61.8}, "range_over_the_methods_kJ_per_mol": 53.4, "that_range_as_percent_of_ωB97M-V's_barrier": 95, "by_ωB97M-V_it_runs": "from the reactants' complex to saddle 3", "its_parts_by_ωB97M-V_kJ_per_mol": {"energy_in_a_vacuum": 108.4, "the_continuum": -49.3, "zero_point_energy": -4.4, "thermal_enthalpy": -0.2, "minus_T_times_entropy": 1.7}, "the_same_rise_by_the_structures'_B3LYP-D4_kJ_per_mol": 44.4}, "rates": [{"celsius": 25, "barrier_by_ωB97M-V_kJ_per_mol": 56.3, "log10_of_the_rate_per_second_with_1_mol_per_L_of_etchant": {"ωB97M-V": 2.9, "PBE0-D3(BJ)": 4.1, "r²SCAN-D4": 9.0, "LC-ωPBE-D3(BJ)": -0.4, "ωB97M-V in C-PCM": 2.0}}, {"celsius": 80, "barrier_by_ωB97M-V_kJ_per_mol": 63.6, "log10_of_the_rate_per_second_with_1_mol_per_L_of_etchant": {"ωB97M-V": 3.5, "PBE0-D3(BJ)": 5.5, "r²SCAN-D4": 9.6, "LC-ωPBE-D3(BJ)": 0.8, "ωB97M-V in C-PCM": 3.7}}], "net_reaction": {"about": "That bond's reaction with the neutral reagent, between separate molecules in the continuum with no explicit water, each at 1 mol/L but for water, which is pure. The form of [OH][Al]([OH])(<-[OH2])[O][AsH2] that is used has OH(Al) and OH(Al)(As) in place of the named form's O(Al)(As) and OH₂(Al), since none was found that is clearly lower by ωB97M-V. The path's own products may differ from these, as by taking up water. Against eight measured equilibria, ωB97M-V's net reactions are 28 kJ/mol (109%) too favourable for the four in which HF replaces a borate's OH, and 6 (47%) off on average for the rest.", "smiles": "OO + [OH][Al]([OH])(<-[OH2])[AsH2] >> O + [OH][Al]([OH])(<-[OH2])[O][AsH2]", "free_energy_at_25_C_kJ_per_mol": {"ωB97M-V": -395.7, "PBE0-D3(BJ)": -373.9, "r²SCAN-D4": -382.8, "LC-ωPBE-D3(BJ)": -386.6, "CCSD(T)": -399.8, "ωB97M-V in C-PCM": -376.6}, "energy_without_thermal_terms_by_ωB97M-V_kJ_per_mol": -407.7}, "other_saddles_or_held_points": {"about": "These are the structures' own B3LYP-D4 energies, with no thermal terms, above the reactants' complex. None is on the paths above.", "list": [{"between": ["the reactants' complex", "the products' complex"], "is_a_saddle": true, "energy_kJ_per_mol": 61.7, "changing_bonds_ang": ["Al–As 2.60", "Al–O 1.96", "As–O 2.82", "O–O 1.66"]}, {"between": ["the products' complex", "intermediate 1"], "is_a_saddle": true, "energy_kJ_per_mol": 62.6, "changing_bonds_ang": ["Al–As 2.59", "As–O 2.83", "O–O 1.64"]}]}, "starts_in_the_search": 6919, "series": ["Al(OH)₂(H₂O) bound to an element of group V, in which what changes is the group that leaves", "M(OH)₂(H₂O)–AsH₂, in which what changes is the element M", "Al(OH)₂(H₂O)–AsH₂ with each etchant"], "structures_ang": {"the separate cluster": ["O 0.458 1.807 -0.944", "Al -0.248 0.541 0.032", "O -1.891 0.882 0.514", "O -0.658 -0.780 -1.293", "As 1.225 -0.371 1.772", "H 1.418 1.811 -1.053", "H -2.032 1.313 1.367", "H 0.033 -1.028 -1.933", "H -1.110 -1.601 -1.029", "H 2.277 -0.845 0.769", "H 0.527 -1.729 1.798"], "the reactants' complex": ["O -0.077 -0.027 -2.156", "Al 0.294 -1.222 -0.912", "O -1.238 -1.490 -0.080", "O 1.394 -0.325 0.287", "As 1.532 -3.192 -1.689", "O -1.615 2.000 -1.450", "O -1.036 2.483 -0.221", "O 1.688 2.207 -0.241", "O -1.783 0.567 1.496", "O 0.519 -0.224 2.755", "H 0.642 0.263 -2.734", "H -1.371 -2.351 0.341", "H 1.123 -0.324 1.262", "H 1.587 0.643 0.052", "H 1.442 -3.901 -0.338", "H 0.290 -3.897 -2.230", "H -1.000 1.248 -1.721", "H -1.359 1.822 0.458", "H 0.720 2.404 -0.299", "H 2.042 2.385 -1.126", "H -1.692 -0.246 0.917", "H -2.693 0.570 1.831", "H 0.957 0.459 3.286", "H -0.363 0.149 2.515"], "saddle 1": ["O -1.010 -1.070 0.526", "Al 0.688 -1.001 -0.013", "O 1.389 -2.437 -0.724", "O 1.515 -1.150 1.685", "As 1.229 1.265 -0.799", "O -2.052 -1.484 -1.851", "O -0.764 -1.042 -2.331", "O 0.729 0.693 3.302", "O -1.426 1.335 1.764", "O -1.351 1.512 -3.024", "H -1.226 -1.751 1.181", "H 1.169 -2.601 -1.650", "H 2.479 -1.267 1.712", "H 1.270 -0.423 2.364", "H 2.513 1.425 0.010", "H 1.970 0.825 -2.059", "H -1.897 -1.390 -0.868", "H -0.956 -0.103 -2.605", "H -0.057 1.036 2.798", "H 1.350 1.438 3.349", "H -1.129 1.994 1.116", "H -1.362 0.473 1.277", "H -0.806 2.011 -2.389", "H -2.266 1.713 -2.770"], "intermediate 1": ["O 0.535 -2.814 0.698", "Al 0.052 -1.181 0.244", "O 0.672 -0.480 -1.290", "O -1.557 -1.877 -0.650", "As -1.210 0.355 1.729", "O 1.864 -0.379 1.013", "O 2.921 -0.526 0.036", "O 1.752 2.205 1.137", "O 0.451 2.211 -1.245", "O -3.075 0.173 -1.348", "H 1.316 -2.888 1.262", "H 0.372 -0.878 -2.119", "H -2.180 -1.151 -0.955", "H -2.090 -2.509 -0.140", "H -0.245 0.382 2.911", "H -2.074 -0.743 2.346", "H 1.825 0.634 1.142", "H 2.369 -0.506 -0.793", "H 1.286 2.339 0.269", "H 2.631 2.600 1.021", "H -0.484 2.419 -1.102", "H 0.484 1.218 -1.321", "H -2.846 0.827 -0.665", "H -2.769 0.570 -2.179"], "saddle 2": ["O 0.826 0.968 1.058", "Al 1.568 -0.033 -0.208", "O 3.283 -0.161 0.089", "O 0.225 -0.743 3.064", "As 0.736 0.568 -2.443", "O 0.739 -1.677 0.044", "O 1.171 -2.429 1.205", "O -1.674 -1.629 0.104", "O -1.891 0.852 0.658", "O -2.405 1.882 -1.852", "H 1.223 1.827 1.264", "H 3.832 -0.543 -0.609", "H 0.394 0.003 2.432", "H -0.740 -0.791 3.147", "H 1.541 -0.459 -3.232", "H 1.753 1.682 -2.670", "H -0.509 -1.698 0.041", "H 0.794 -1.896 1.966", "H -1.853 -0.631 0.313", "H -2.048 -1.811 -0.775", "H -2.099 1.306 -0.194", "H -0.928 1.020 0.818", "H -2.353 2.846 -1.947", "H -1.585 1.548 -2.273"], "intermediate 2": ["O 1.680 -1.658 -0.294", "Al 1.006 -0.073 -0.624", "O -0.769 -0.450 -0.885", "O -0.565 3.173 0.393", "As 1.862 1.147 -2.565", "O 1.082 1.042 0.796", "O 0.442 0.366 1.927", "O 0.430 -3.316 1.407", "O -2.253 1.666 -1.097", "O -1.906 -2.226 0.615", "H 2.644 -1.742 -0.283", "H -1.242 -1.151 -0.316", "H -2.411 -2.884 0.112", "H -0.925 3.435 1.254", "H 3.215 1.434 -1.916", "H 1.277 2.485 -2.119", "H 0.074 2.440 0.588", "H 1.207 0.129 2.479", "H 0.663 -3.066 2.313", "H 0.959 -2.707 0.821", "H -1.700 2.306 -0.574", "H -2.270 2.016 -2.001", "H -1.389 0.346 -1.002", "H -1.112 -2.711 0.969"], "saddle 3": ["O 0.669 1.322 0.116", "Al -1.067 0.624 0.157", "O -1.145 0.548 -1.778", "O -2.293 1.882 0.235", "As -0.963 0.158 2.724", "O -1.239 -1.167 0.265", "O -1.360 -1.925 -1.237", "O 1.244 1.653 -2.509", "O 1.148 -2.359 0.781", "O 2.424 -0.060 1.417", "H 1.048 1.518 -0.779", "H -0.356 0.885 -2.264", "H -2.560 2.162 1.120", "H 1.381 0.834 0.659", "H -0.362 -1.226 2.924", "H -2.391 -0.324 2.963", "H 2.033 -0.958 1.238", "H -2.287 -2.209 -1.169", "H 1.954 1.133 -2.918", "H 1.301 2.535 -2.910", "H 0.261 -1.949 0.598", "H 1.447 -2.708 -0.072", "H 2.337 0.071 2.375", "H -1.223 -0.440 -1.936"], "the products' complex": ["O 0.681 1.077 -1.797", "Al -0.575 -0.118 -1.525", "O -1.830 -0.258 -2.728", "O 0.260 -1.615 -1.129", "As -2.855 -0.443 0.914", "O 1.844 0.460 2.022", "O -1.485 0.447 -0.043", "O 2.989 0.978 -0.427", "O -0.247 2.053 1.528", "O 0.560 -1.945 1.537", "H 0.417 1.992 -1.968", "H -1.596 -0.629 -3.589", "H -0.100 -2.432 -1.500", "H 3.510 0.252 -0.799", "H -2.462 -1.826 0.405", "H -3.883 -0.258 -0.198", "H 1.409 -0.419 1.905", "H -1.012 1.105 0.583", "H 2.153 1.004 -0.970", "H 2.329 0.608 1.173", "H 0.544 1.503 1.799", "H -0.744 2.218 2.344", "H -0.334 -1.900 1.909", "H 0.427 -1.856 0.554"]}, "run_times": ["search by a learned potential (OrbMol-v2) plus a model of solvation (24 atoms): 710 s on 32 vCPUs (AMD EPYC).", "convergence of saddles, with the descents to their ends, by B3LYP-D4 in C-PCM water, in PySCF, 7 runs (24 atoms): 337 to 1,152 s each on 8 vCPUs (AMD EPYC, Intel Xeon).", "relaxation of the lowest candidates by B3LYP-D4 in C-PCM water, in PySCF, 5 runs (24 atoms): 194 to 546 s each on 8 vCPUs (AMD EPYC, Intel Xeon).", "search by a learned potential (OrbMol-v2) plus a model of solvation, 8 runs (11 to 24 atoms): 40 to 1,963 s each on 16 vCPUs (AMD EPYC, Intel Xeon).", "vibrations by B3LYP-D4 in C-PCM water, in PySCF, 8 runs (24 atoms): 675 to 1,025 s each on 16 vCPUs (AMD EPYC, Intel Xeon).", "def2-TZVPD single points in PySCF, in four functionals in SMD water, and in ωB97M-V also in C-PCM and a vacuum, 17 runs (3 to 24 atoms): 18 to 1,139 s each on 4 vCPUs (AMD EPYC, Intel Xeon).", "relaxation of the lowest candidates by B3LYP-D4 in C-PCM water, in PySCF, 6 runs (3 to 13 atoms): 17 to 196 s each on 4 vCPUs (AMD EPYC, Intel Xeon).", "vibrations by B3LYP-D4 in C-PCM water, in PySCF, 6 runs (3 to 13 atoms): 7 to 339 s each on 4 vCPUs (AMD EPYC, Intel Xeon).", "search by a learned potential (OrbMol-v2) plus a model of solvation, 2 runs (3 to 4 atoms): 10 to 60 s each on 4 vCPUs (AMD EPYC)."]}